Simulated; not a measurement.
{"title": "Dissociative adsorption, on bare monoclinic HfO₂(-111): Si₂H₆ dissociates at its bond to SiH₃", "sort": "dissociative adsorption", "process": "Steps of this sort occur in chemical vapour and atomic layer deposition. These molecules and this surface are one of many combinations that were calculated for comparison, and need not be a working process.", "equation": "Si₂H₆ → SiH₃* + SiH₃*", "notation": "A star marks what is bound to the surface. SiH₃ is silyl.", "surface": "bare monoclinic HfO₂(-111)", "molecules": ["Si₂H₆, disilane"], "series": [{"series": "on several surfaces: Si₂H₆ dissociates at its bond to SiH₃", "what_changes": "the surface", "here": "bare monoclinic HfO₂(-111)"}, {"series": "on bare monoclinic HfO₂(-111): SiH₃L dissociates at its bond to L", "what_changes": "the ligand L", "here": "SiH₃"}], "method": {"slab": "The slab was cut from the bulk crystal, with 3 trilayers, of which the lowest is held. Its back is bare and relaxed. The cell has r²SCAN+rVV10's own lattice constants. For this record DFT relaxed all but the 36 held atoms of the slab's 108 (Hf₃₆O₇₂), in a periodic cell of 11.87 by 12.09 Å at 114° (1.31 nm²) that is 25 Å high. Any DFT that went into making the slab beforehand, as for its lattice constants, was done in our DFT code, another plane-wave PAW code.", "dft": "Plane-wave PAW DFT in VASP 6.6.1, with a cutoff of 500 eV, the Γ point alone, Gaussian smearing of 0.01 eV and a dipole correction. Each gas is one molecule in a box, at the same cutoff. The PAW datasets are VASP's H_GW, Hf_sv_GW, O_GW_new and Si, whose projectors are applied in real space on slabs. Structures were converged on r²SCAN+rVV10's own forces, to 0.03 eV/Å unless a doubt says otherwise, by our optimiser, in which a learned potential only chooses the next point. Each energy is then a single point from a fresh start, with its total moment held at a whole number. Where a closed shell on a slab had orbitals that polarise easily, or a narrow gap, a start with opposed moments was tried too, and a triplet if that won, if the gap was narrow or, in r²SCAN+rVV10, if one atom had filled and empty levels close together. A molecule with a small gap was tried at other total moments. Other methods began from r²SCAN+rVV10's moments, and on a slab kept an open shell's total. The lowest state is given, and that search can miss a lower one. The values in HSE06-D3(BJ), rev-vdW-DF2 and RPBE are such single points on r²SCAN+rVV10's structures, and not those methods' own minima or saddles. RPBE has no dispersion term, so can put a state that dispersion binds, as it does a large adsorbed molecule, far too high. Short launches in RPBE start each run, seed its spins, and print the charges of r²SCAN+rVV10's orbitals, which they then hold still. Their energies and forces, of which VASP can warn, aren't used.", "search": "Paths were searched with the potential PET-MAD (PET-MAD-S 1.6, learned from r²SCAN without spin), with D3(BJ) added. From 8 choices of reacting atoms it relaxed 296 poses with the bonds half made, tried to climb from 41 of them to saddles, and drove the bonds from 20 other starts, and found 11 paths, repeats included. The choices were of these sorts: with the molecule's Si brought to an O atom bonded to two Hf, and its Si to a Hf atom bonded to six O, across the bond between those; with the molecule's Si brought to an O atom bonded to two Hf, and its Si to a Hf atom bonded to six O; with the molecule's Si brought to an O atom bonded to three Hf, and its Si to a Hf atom bonded to six O, across the bond between those; with the molecule's Si brought to an O atom bonded to three Hf, and its Si to a Hf atom bonded to six O; with the molecule's Si brought to an O atom bonded to four Hf, and its Si to a Hf atom bonded to six O; with the molecule's Si brought to an O atom bonded to four Hf, and its Si to a Hf atom bonded to six O, across the bond between those. A second learned potential made 165 further searches for saddles and relaxed 200 poses of the adsorbed gas. The path that is given began as the second potential's proposal. 3 of the lowest paths were then tried in DFT. Each saddle has a negative curvature in DFT, and was followed down on both sides. A lower path, or another reaction altogether, may exist. Any barrier between the gas and the path's start wasn't searched for in DFT.", "zero_point_terms": "They are harmonic, from the vibrations of 16 atoms at and around the reacting bonds, with all the others held. Each is for r²SCAN+rVV10's own states, and needn't suit a method whose value is between others. DFT's are from central differences of 0.03 Å, which soften the turning of an X–H, so that a free H₂'s or HF's reads up to about 200i cm⁻¹. "}, "known_errors": ["This sort of step missed our check against measurements. Against 2 measured activation energies of water's and methanol's sticking on Si(001), with zero-point terms added, r²SCAN+rVV10 was off by 0.45 eV on average (123% of their mean size), and too low in each. On the same structures the error was 0.27 eV (74%) in HSE06-D3(BJ), 0.33 eV (92%) in rev-vdW-DF2, 0.15 eV (40%) in RPBE. An apparent activation energy of sticking is only a rough measure of the saddle's energy from the gas. No precursor was checked. These checks, and any counts of repeated searches, are from calculations in our DFT code, another code. On our DFT code's structures for 81 cases, VASP's barriers and energies differed from that code's by a mean 0.016 eV in r²SCAN+rVV10 (1.4% of their mean size), by 0.009 eV or less in HSE06-D3(BJ) and RPBE (under 1%), and by 0.031 eV in rev-vdW-DF2 (3%). In the 38 quickest of 64 cases that were repeated whole, r²SCAN+rVV10's values differed by a median 0.013 eV (1%). But three of those searches ended with another path or site, and had values up to fourfold, or 1.5 eV, apart.", "In 97 random steps of this kind, searched with one potential, a second search with twice the tries found a path more than 0.1 eV lower, or one with no barrier, in 16, where barriers averaged 0.9 eV. Three slower ones hadn't ended, and neither search can find a mechanism that wasn't among its routes.", "In our DFT code, a finer k-mesh moved barriers and reaction energies by under 0.01 eV on average (under 1%), and by 0.17 eV at most.", "Energies are electronic ones, extrapolated to no smearing, with no zero-point, thermal or entropy terms and no spin–orbit coupling. They hold for this slab and coverage, and the slab's size wasn't varied for this case."], "doubts": ["Some of these results are doubtful; see the notes after them."], "reacting_bonds": {"site_and_mechanism": "with the molecule's Si brought to an O atom bonded to two Hf, and its Si to a Hf atom bonded to six O, across the bond between those", "bonds_to_form": ["Si109–O107", "Si113–Hf97"], "bonds_to_break": ["Si109–Si113"], "bonds_free_to_break_or_stay": ["O107–Hf97"]}, "outcome": "Two saddles were found on the path.", "values": [{"quantity": "barrier", "definition": "The energy of saddle 1 less that of the adsorbed complex. It's the path's largest rise from a minimum to a later saddle. The path itself starts 0.40 eV above the latter, and no barrier between those two was calculated. In RPBE, another of the path's saddles or minima gives a larger value, which is the one given.", "eV": null}, {"quantity": "saddle's energy from the gas", "definition": "The energy of saddle 1 less that of the reactants apart. It's negative where the saddle lies below the gas's level. In RPBE, another of the path's saddles or minima gives a larger value, which is the one given.", "eV": {"r²SCAN+rVV10": -0.5, "HSE06-D3(BJ)": -0.67, "rev-vdW-DF2": -0.37, "RPBE": 0.74}, "agreement": "The slab's 3 methods with dispersion agree on the sign, and span 0.30 eV, or 60% of r²SCAN+rVV10's value. RPBE, without dispersion, has the opposite sign to r²SCAN+rVV10.", "zero_point_term_to_add_eV": {"r²SCAN+rVV10": 0.05}}, {"quantity": "reverse barrier", "definition": "The energy of saddle 1 less that of the path's end. It's the largest such rise on the way back from the path's end. In RPBE, another of the path's saddles or minima gives a larger value, which is the one given.", "eV": null}, {"quantity": "largest rise", "definition": "Each method's own largest rise from one state to a later one, between the reactants and the products, among the states that it calculated. In r²SCAN+rVV10 it's from the adsorbed complex to saddle 1.", "eV": null}, {"quantity": "adsorption energy", "definition": "The energy of the adsorbed complex less that of the reactants apart. It's negative where the gas binds. In that state O107–Si109 formed already, though none of the step's bonds has parted. Only places near the reacting sites were searched.", "eV": {"r²SCAN+rVV10": -1.09, "HSE06-D3(BJ)": -1.27, "rev-vdW-DF2": -0.84, "RPBE": 0.41}, "agreement": "The slab's 3 methods with dispersion agree on the sign, and span 0.43 eV, or 39% of r²SCAN+rVV10's value. RPBE, without dispersion, has the opposite sign to r²SCAN+rVV10.", "zero_point_term_to_add_eV": {"r²SCAN+rVV10": 0.08}}, {"quantity": "reaction energy", "definition": "The energy of the path's end less that of the reactants apart. It's negative where the step releases energy. The product is the minimum in which this path ends, and may not be the lowest.", "eV": {"r²SCAN+rVV10": -1.48, "HSE06-D3(BJ)": -1.69, "rev-vdW-DF2": -1.25, "RPBE": -0.02}, "agreement": "The slab's 3 methods with dispersion agree on the sign, and span 0.44 eV, or 30% of r²SCAN+rVV10's value.", "zero_point_term_to_add_eV": {"r²SCAN+rVV10": 0.07}}], "rate_constants": {"about": "log₁₀ of rates in s⁻¹ over one saddle at one site, by harmonic transition-state theory. Each takes its method's energies, and r²SCAN+rVV10's quantum vibrations of the atoms that the zero-point terms cover, with those under 50 cm⁻¹ raised to that. The spread is that of the methods with dispersion. It isn't the whole error, since tunnelling, other paths, anharmonic motion and the other atoms' entropy are left out. None is given where a barrier is too low for the theory, or from a molecule that the method binds by under 3kT. They haven't been checked against measurements, and aren't rates of growth or etching.", "tables": [{"of": "From the gas over saddle 1. It's for a free site and an ideal gas at 1 Torr, and holds while adsorbed molecules mostly desorb again. None is given where they would mostly fill the site. In RPBE another saddle or minimum gives a larger rise, so there the step is probably slower.", "rates": [{"celsius": 100, "log10_per_second": {"r²SCAN+rVV10": null, "HSE06-D3(BJ)": null, "rev-vdW-DF2": 4.7, "RPBE": -8.4}}, {"celsius": 200, "log10_per_second": {"r²SCAN+rVV10": null, "HSE06-D3(BJ)": null, "rev-vdW-DF2": 3.8, "RPBE": -6.5}}, {"celsius": 300, "log10_per_second": {"r²SCAN+rVV10": 4.4, "HSE06-D3(BJ)": null, "rev-vdW-DF2": 3.3, "RPBE": -5.3}}, {"celsius": 400, "log10_per_second": {"r²SCAN+rVV10": 3.9, "HSE06-D3(BJ)": null, "rev-vdW-DF2": 2.9, "RPBE": -4.3}}]}]}, "notes": ["Where two minima follow each other on the path, the saddle between them wasn't located. They can differ in conformation or in bonding.", "A separate search over sites and conformers found no product of this equation alone that lies more than 0.05 eV below this path's.", "HSE06-D3(BJ)'s exact exchange is on VASP's coarser grid (PRECFOCK = Fast). "], "states": {"about": "All of these are r²SCAN+rVV10's, unless a key names another method. An atom's number is its place in the cell, and a bonded neighbour is any atom within about 1.3 times the sum of the covalent radii, which at a saddle can be a mere contact. Energies count from the surface before the step, with any arriving gas far away. An imaginary wavenumber is from DFT's curvature along a direction that the optimiser's model gave, so its size is roughly a lower limit. Stiff vibrations are the harmonic ones above 1300 cm⁻¹, of the atoms around the reacting bonds alone. A slab's gap and edges are those of the whole thin slab at its k-points, surface states and underside included, so they aren't the material's own. Where a molecule has no bound empty level, its LUMO is a state of its box. The dipole is the whole cell's, and is positive where its positive end is on top. Bader's charges are from VASP's smooth valence density, in basins that critic2 found, and in tests lay up to 0.23 e from those of our DFT code (about 6% of Si's, and 10% of H's). Bader's charges are left out where their basins were doubtful, and on a slab with covalent bonds between like atoms, where their signs can mislead. Hirshfeld's are on another scale, and are usually several times smaller. ", "in_order": [{"state": "the surface before the step", "is": "a minimum", "lengths_Å": {"O107–Hf97": 1.97}, "bonded_neighbours_Å": {"Hf97": "O107 1.97, O73 1.99, O94 2.11, O76 2.24, O103 2.25, O100 2.25", "O107": "Hf97 1.97, Hf83 1.97"}, "bader_charges_e": {"Hf97": 2.62, "O107": -1.21}, "hirshfeld_charges_e": {"O107": -0.5}, "gap_eV": {"r²SCAN+rVV10": 4.52, "HSE06-D3(BJ)": 5.62}, "band_edges_from_the_vacuum_eV": {"r²SCAN+rVV10": {"highest_filled": -6.86, "lowest_empty": -2.34}, "HSE06-D3(BJ)": {"highest_filled": -7.55, "lowest_empty": -1.94}}, "dipole_e_Å": -0.01}, {"state": "the arriving gas", "is": "a molecule of Si₂H₆", "lengths_Å": {"Si109–Si113": 2.33}, "stiff_vibrations_per_cm": [2206, 2213, 2216, 2217, 2226, 2227], "bonded_neighbours_Å": {"Si109": "H112 1.48, H111 1.48, H110 1.48, Si113 2.33", "Si113": "H114 1.48, H116 1.48, H115 1.48, Si109 2.33"}, "hirshfeld_charges_e": {"Si109": 0.22, "Si113": 0.22}, "homo_lumo_gap_eV": {"r²SCAN+rVV10": 7.19, "HSE06-D3(BJ)": 7.49}}, {"state": "the adsorbed complex", "is": "a minimum off the path, the lowest that was found with the gas whole, which may lie at another site", "energy_eV": -1.09, "lengths_Å": {"Si109–Si113": 2.42, "Si109–O107": 1.69, "H112–Hf97": 2.01}, "stiff_vibrations_per_cm": [1395, 1481, 1902, 2003, 2029, 2176, 2222], "bonded_neighbours_Å": {"Hf97": "H112 2.01, O73 2.06, O94 2.08, O76 2.16, O103 2.17, O107 2.17, O100 2.26", "O107": "Si109 1.69, Hf83 2.08, Hf97 2.17", "Si109": "H111 1.48, H110 1.51, H112 1.68, O107 1.69, Si113 2.42", "H112": "Si109 1.68, Hf97 2.01", "Si113": "H115 1.49, H114 1.52, H116 1.54, Si109 2.42"}, "bader_charges_e": {"Hf97": 2.61, "O107": -1.48, "Si109": 2.59, "H112": -0.64, "Si113": 1.47, "sum over the atoms from the gas": 0.18}, "hirshfeld_charges_e": {"O107": -0.38, "Si109": 0.25, "H112": -0.13, "Si113": 0.21}, "gap_eV": {"r²SCAN+rVV10": 3.42, "HSE06-D3(BJ)": 4.24}, "dipole_e_Å": -0.19, "other_bonds_since_the_reactants": "Hf88–H116, Hf93–H114 and Hf97–H112 formed"}, {"state": "the path's start", "is": "a minimum", "energy_eV": -0.69, "lengths_Å": {"Si109–O107": 2.91, "Si113–Hf97": 3.42, "Si109–Si113": 2.34, "O107–Hf97": 2.01}}, {"state": "saddle 1", "is": "a saddle", "energy_eV": -0.5, "lengths_Å": {"Si109–O107": 2.01, "Si113–Hf97": 3.32, "Si109–Si113": 2.34, "O107–Hf97": 2.09}, "angles_deg": {"Si113–Si109–O107": 81, "Hf97–O107–Si109": 120, "Si109–Si113–Hf97": 75, "O107–Hf97–Si113": 58}, "stiff_vibrations_per_cm": [1931, 2023, 2081, 2203, 2216, 2220], "bonded_neighbours_Å": {"Hf97": "O73 2.02, O94 2.05, O107 2.09, O76 2.17, O103 2.24, O100 2.26, H116 2.24, Si113 3.32", "O107": "Si109 2.01, Hf83 2.06, Hf97 2.09", "Si109": "H111 1.48, H110 1.52, H112 1.54, O107 2.01, Si113 2.34", "Si113": "H114 1.48, H115 1.49, H116 1.52, Si109 2.34, Hf97 3.32"}, "bader_charges_e": {"Hf97": 2.64, "O107": -1.37, "Si109": 2.36, "Si113": 1.61, "sum over the atoms from the gas": 0.07}, "hirshfeld_charges_e": {"O107": -0.41, "Si109": 0.22, "Si113": 0.24}, "gap_eV": {"r²SCAN+rVV10": 3.64, "HSE06-D3(BJ)": 4.53}, "dipole_e_Å": -0.19, "other_bonds_since_the_reactants": "Hf89–H112 and Hf97–H116 formed"}, {"state": "intermediate 1", "is": "a minimum", "energy_eV": -0.52, "lengths_Å": {"Si109–O107": 1.89, "Si113–Hf97": 3.23, "Si109–Si113": 2.35, "O107–Hf97": 2.1}, "other_bonds_since_the_reactants": "Hf89–H112 and Hf97–H116 formed"}, {"state": "intermediate 2", "is": "a minimum", "energy_eV": -0.59, "lengths_Å": {"Si109–O107": 1.72, "Si113–Hf97": 3.33, "Si109–Si113": 2.4, "O107–Hf97": 2.17}, "other_bonds_since_the_reactants": "Hf89–H112 and Hf97–H116 formed"}, {"state": "saddle 2", "is": "a saddle", "energy_eV": -0.58, "lengths_Å": {"Si109–O107": 1.73, "Si113–Hf97": 3.15, "Si109–Si113": 2.45, "O107–Hf97": 2.17}, "angles_deg": {"Si113–Si109–O107": 87, "Hf97–O107–Si109": 105, "Si109–Si113–Hf97": 66, "O107–Hf97–Si113": 63}, "stiff_vibrations_per_cm": [1709, 1984, 2004, 2174, 2191, 2200], "bonded_neighbours_Å": {"Hf97": "O73 2.04, O94 2.07, O76 2.11, O107 2.17, O103 2.20, O100 2.24, H116 2.27, Si113 3.15", "O107": "Si109 1.73, Hf83 2.13, Hf97 2.17", "Si109": "H111 1.48, H110 1.52, H112 1.64, O107 1.73, Si113 2.45", "Si113": "H114 1.49, H115 1.49, H116 1.53, Si109 2.45, Hf97 3.15"}, "bader_charges_e": {"Hf97": 2.63, "O107": -1.48, "Si109": 2.55, "Si113": 1.5, "sum over the atoms from the gas": 0.15}, "hirshfeld_charges_e": {"O107": -0.38, "Si109": 0.23, "Si113": 0.18}, "gap_eV": {"r²SCAN+rVV10": 3.06, "HSE06-D3(BJ)": 3.84}, "dipole_e_Å": -0.21, "other_bonds_since_the_reactants": "Hf89–H112 and Hf97–H116 formed"}, {"state": "the path's end", "is": "a minimum", "energy_eV": -1.48, "lengths_Å": {"Si109–O107": 1.64, "Si113–Hf97": 2.82, "Si109–Si113": 4.01, "O107–Hf97": 2.21}, "stiff_vibrations_per_cm": [1855, 2136, 2149, 2153, 2210, 2232], "bonded_neighbours_Å": {"Hf97": "O73 2.11, O76 2.12, O94 2.12, O103 2.17, O107 2.21, O100 2.26, Si113 2.82", "O107": "Si109 1.64, Hf83 2.15, Hf97 2.21", "Si109": "H111 1.48, H110 1.48, H112 1.49, O107 1.64", "Si113": "H115 1.50, H114 1.50, H116 1.56, Hf97 2.82, Hf90 3.19"}, "bader_charges_e": {"Hf97": 2.54, "O107": -1.51, "Si109": 2.77, "Si113": 1.47, "sum over the atoms from the gas": 0.3}, "hirshfeld_charges_e": {"O107": -0.37, "Si109": 0.37, "Si113": 0.08}, "gap_eV": {"r²SCAN+rVV10": 3.06, "HSE06-D3(BJ)": 3.83}, "dipole_e_Å": -0.12, "other_bonds_since_the_reactants": "Hf90–Si113 and Hf90–H116 formed"}]}, "structures": {"about": "Positions in Å of the reacting groups and the atoms that hold them, with the vacuum along +z. The slab is periodic in its plane, so two bonded atoms may be printed a cell apart. The minima and saddles are r²SCAN+rVV10's.", "the path's start": "O73 0.37 9.98 12.30; O76 -2.38 10.92 12.63; Hf83 2.08 9.12 13.32; Hf89 2.66 13.03 13.36; Hf90 -3.60 9.35 13.33; O94 0.69 12.47 13.67; Hf97 -0.55 10.82 13.88; O100 -1.74 8.94 14.23; O103 -1.69 12.73 14.31; O107 1.05 10.00 14.77; Si109 2.30 11.68 16.79; H110 2.81 12.46 17.95; H111 3.32 10.67 16.41; H112 2.20 12.69 15.69; Si113 0.21 10.74 17.21; H114 -0.35 11.27 18.49; H115 0.23 9.26 17.31; H116 -0.82 11.16 16.20", "saddle 1": "O73 0.36 9.93 12.33; O76 -2.37 10.91 12.63; Hf83 2.11 9.09 13.28; Hf89 2.65 13.00 13.39; Hf90 -3.60 9.34 13.33; O94 0.65 12.46 13.57; Hf97 -0.58 10.84 13.86; O100 -1.73 8.92 14.21; O103 -1.69 12.74 14.30; O107 1.12 10.09 14.80; Si109 1.91 11.06 16.37; H110 2.43 11.96 17.49; H111 2.86 9.93 16.53; H112 2.32 12.12 15.34; Si113 -0.27 10.75 17.17; H114 -0.81 11.67 18.20; H115 -0.51 9.35 17.58; H116 -1.24 10.93 16.01", "saddle 2": "O73 0.36 9.93 12.35; O76 -2.38 10.91 12.62; Hf83 2.13 9.09 13.25; Hf89 2.65 12.98 13.42; Hf90 -3.61 9.33 13.32; O94 0.64 12.44 13.59; Hf97 -0.66 10.86 13.85; O100 -1.71 8.90 14.15; O103 -1.70 12.75 14.28; O107 1.14 10.14 14.82; Si109 1.44 11.27 16.09; H110 1.10 12.72 16.39; H111 2.38 10.75 17.12; H112 2.61 11.91 15.14; Si113 -0.74 10.62 16.99; H114 -1.34 11.54 18.00; H115 -1.00 9.21 17.41; H116 -1.75 10.76 15.85", "the path's end": "O73 0.42 9.99 12.35; O76 -2.37 10.93 12.66; Hf83 2.12 9.07 13.21; Hf89 2.66 13.03 13.33; Hf90 -3.58 9.35 13.42; O94 0.75 12.48 13.88; Hf97 -0.66 10.91 13.91; O100 -1.58 8.84 13.99; O103 -1.68 12.80 14.24; O107 1.10 9.98 14.87; Si109 1.75 10.56 16.26; H110 0.70 11.29 17.02; H111 2.31 9.46 17.08; H112 2.83 11.53 15.94; Si113 -2.26 10.30 16.16; H114 -2.92 11.17 17.18; H115 -1.87 9.05 16.90; H116 -3.57 9.73 15.52"}, "notes_on_the_results": {"doubts": ["The path's start lies 0.40 eV above the adsorbed complex. No path up to it was converged, so a higher saddle may lie there. Or a much easier way may start from that complex.", "One of the potential's lowest adsorbed complexes reacted as DFT relaxed it, by this step or another, so there may be a way with no barrier, or a deeper well before the saddle."]}, "run_times": ["search for the step's paths with the learned potential PET-MAD and D3(BJ) (116 atoms): 14,380 s on 16 vCPUs (AMD EPYC).", "first guesses at the step's saddles with the learned potential PET-MAD and D3(BJ) (116 atoms): 412 s on 16 vCPUs (AMD EPYC).", "searches for saddles and their ends with a learned potential, and not DFT, 3 runs (116 atoms): 33 to 560 s each on one shared H100.", "turning groups about their bonds, with no energies: 4 s on 4 vCPUs (AMD EPYC).", "relaxations with a learned potential, and not DFT, 2 runs (116 atoms): 31 to 39 s each on one shared H100.", "checks of the proposed structures with the learned potential PET-MAD and D3(BJ), 2 runs (116 atoms): 21 to 226 s each on 8 vCPUs (AMD EPYC, Intel Xeon).", "r²SCAN+rVV10 relaxation in VASP, with the learned potential PET-MAD choosing the steps, 9 runs (108 to 116 atoms): 615 to 5,348 s each on 32 vCPUs (AMD EPYC).", "r²SCAN+rVV10 single point in VASP, after a rough start in RPBE, 14 runs (108 to 116 atoms): 313 to 651 s each on 32 vCPUs (AMD EPYC, Intel Xeon).", "r²SCAN+rVV10 relaxation of a molecule in VASP, with the learned potential PET-MAD choosing the steps (8 atoms): 144 s on 8 vCPUs (AMD EPYC).", "r²SCAN+rVV10 single point of a molecule in VASP, after a rough start in RPBE (8 atoms): 97 s on 8 vCPUs (AMD EPYC).", "r²SCAN+rVV10 search for saddles and their ends in VASP, with the learned potential PET-MAD choosing the steps, 2 runs (116 atoms): 3,086 to 8,228 s each on 32 vCPUs (AMD EPYC).", "search for the lowest product with the learned potential PET-MAD and D3(BJ) (116 atoms): 647 s on 16 vCPUs (AMD EPYC).", "rev-vdW-DF2 single point of a molecule in VASP, after a rough start in RPBE (8 atoms): 43 s on 8 vCPUs (AMD EPYC).", "RPBE single point of a molecule in VASP, after a rough start in RPBE (8 atoms): 30 s on 8 vCPUs (Intel Xeon).", "HSE06-D3(BJ) single point of a molecule in VASP, after a rough start in RPBE (8 atoms): 29 s on 8 vCPUs (AMD EPYC).", "rev-vdW-DF2 single point in VASP, after a rough start in RPBE, 5 runs (108 to 116 atoms): 346 to 449 s each on 16 vCPUs (AMD EPYC, Intel Xeon).", "RPBE single point in VASP, after a rough start in RPBE, 5 runs (108 to 116 atoms): 265 to 385 s each on 16 vCPUs (AMD EPYC, Intel Xeon).", "HSE06-D3(BJ) single point in VASP, after a rough start in RPBE, 5 runs (108 to 116 atoms): 1,040 to 4,099 s each on 32 vCPUs (AMD EPYC, Intel Xeon).", "r²SCAN+rVV10 force constants by finite differences in VASP, 5 runs (108 to 116 atoms): 4,477 to 13,402 s each on 32 vCPUs (AMD EPYC, Intel Xeon).", "r²SCAN+rVV10 force constants by finite differences in VASP (8 atoms): 2,566 s on 8 vCPUs (Intel Xeon)."]}